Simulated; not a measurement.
{"formula": "Cu3Cr4Ti2Se12", "space_group": "C2/c", "property": "Bader charges", "method": {"name": "r²SCAN, with Bader's analysis of the density", "program": "our DFT code", "known_error": "In our tests on over 100 crystals, our DFT code's and VASP's mean charges of an element differed by 0.01 e in the median, and by about 0.3 e at most, in perchlorates, where our DFT code's match a calculation with all the electrons."}, "notes": ["Sites are numbered by element in the order of the structure's list, and are given only where an element's atoms differ by 0.05 e or more.", "A Bader charge is not an oxidation state: in a salt it's usually smaller, and in an alloy it also counts how the atoms share the space.", "Our own script averages the atoms' charges, and gives any maximum of the density on a bond between two like atoms of a non-metal or metalloid to those atoms.", "Electrons between the atoms, as in an electride, count as an atom's unless the density has a maximum there.", "The remaining notes are on the crystal's structure and ground state.", "Without a U, r²SCAN can turn an insulating sulfide or selenide with moments into a metal, as r²SCAN did GaV₄S₈ in our tests, though most such metals had no gap in HSE06 either.", "r²SCAN can give a metal moments that are too large, or that the real one lacks, and can choose the wrong order."], "structure": {"cell": {"a": 10.449, "b": 10.437, "c": 16.42, "beta": 107.54}, "sites": [["Cu", "4e", 0, 0.8686, 0.25], ["Cu", "8f", 0.1641, 0.3784, 0.5808], ["Cr", "4a", 0, 0, 0], ["Cr", "4c", 0.25, 0.25, 0], ["Cr", "8f", 0.1671, 0.496, 0.3332], ["Ti", "8f", 0.0842, 0.246, 0.166], ["Se", "8f", 0.0084, 0.2432, 0.0033], ["Se", "8f", 0.0779, 0.4909, 0.1707], ["Se", "8f", 0.0874, 0.0012, 0.1622], ["Se", "8f", 0.1609, 0.2515, 0.3305], ["Se", "8f", 0.174, 0.2605, 0.8379], ["Se", "8f", 0.2446, 0.008, 0.0059]], "relaxed_in": "r²SCAN", "starting_structure": "a calculated one from the Materials Project"}, "values": {"mean_charges_e": {"Cu": 0.49, "Cr": 1.25, "Ti": 1.74, "Se": -0.83}, "charges_of_unlike_sites_e": {"Se1": -0.82, "Se2": -0.84, "Se3": -0.83, "Se4": -0.88, "Se5": -0.82, "Se6": -0.79}, "mean_basin_volumes_Å3": {"Cu": 14.8, "Cr": 10.7, "Ti": 9.7, "Se": 26.7}}, "ground_state": {"method": "r²SCAN", "program": "our DFT code", "energy_above_hull_meV_per_atom": 0, "magnetic_order": "ferromagnetic"}, "run_times": {"this_property": ["Our DFT code, r²SCAN single point with Bader charges (42 atoms, 144 k-points, spin-polarised): 9.2 min on 16 vCPUs (AMD EPYC)."]}}